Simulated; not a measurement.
{"film": "amorphous In–Ga–Zn oxide (In:Ga:Zn = 2:3:1)", "defect": "an oxygen vacancy", "method": "Plane-wave PAW DFT in VASP 6.6.1, with the potentials In_d, Ga_d_GW, Zn, O and H, at 450 eV, in a periodic amorphous cell of about 72 metal atoms, made self-consistent at the one k-point (¼, ¼, ¼). Each run begins with a rough one in PBEsol, which in a charged cell gives a BRMIX warning, as it starts from neutral atoms. Every run is a single point at a structure that r²SCAN relaxed in our DFT code, in a cell that a learned potential had quenched. A defect's structure is a minimum from a search about one site. It needn't be the lowest there, nor its charge the stable one. The cell has one defect for about 100 O, and a uniform background cancels any charge. Its O are matched to the perfect film's by the least movement, which also names any vacant site, and a distance from the defect is from the nearest of that site and its H. r²SCAN and LAK are meta-GGAs, and HSE06 is a screened hybrid. A shift is a core electron's binding energy, as XPS sees it, less its element's mean in the perfect cell. An initial-state shift has no hole, and is that of the depth of r²SCAN's 1s level, for the metals too. A shift with the hole comes from the cost in total energy of taking an electron from one atom's O 1s, In 3d, Ga 2p or Zn 2p shell and out of the cell, while the valence electrons relax, without spin, and the atoms and the other core electrons are held. That cost less the 1s level's depth is set against its mean over eight O, or two atoms of that metal, drawn at random from the perfect cell, and the difference is added to the initial-state shift. A defect's cell is aligned with the perfect one on the levels of the half of the atoms that lie furthest from the defect. The atoms described are any hydroxyl's O, the nearest metal to any H on metal and, where electrons are trapped, the nearby metal or pair of metals whose spheres gain most s electrons in r²SCAN. Beside an H, those must also match the metals that hold the electrons in our DFT code. If that leaves no O or no metal, the most changed one is added, which is that within 4 Å whose 1s level the defect moves most, up or down. In, Ga and Zn count as bonded to O within 2.65, 2.35 and 2.5 Å, and to H within 2.45, 2.2 and 2.25, and H to O within 1.3.", "film's_making": "The film is modelled by 8 cubic, periodic and stoichiometric cells of 174 atoms, with no surface and no hydrogen of their own. A learned potential cooled each from a melt, at 10 K/ps from 1,900 to 700 K, at no pressure. r²SCAN relaxed the cells to zero pressure, though a cube keeps a shear stress of about 1 GPa, and aged them: it put a vacancy (neutral, and +2) or a proton at each O, or a hydride beside each metal atom, relaxed, undid that and relaxed again, and kept any form that was over 0.04 eV lower with no O–O or metal–metal bond. A wider search can still find lower ones. A sputtered or ALD film isn't made so, and its structure may differ.", "known_errors": "An initial-state shift can have the wrong sign beside a defect: in our first 450 or so defects, r²SCAN's hole added 0.4 to 1.0 eV at a hydroxyl, and took 0.3 to 1.0 eV from a metal with trapped electrons, 0.2 ± 0.1 from a hydride's metal and 0.1 ± 0.2 from an O beside a vacancy. Beside a charged defect that was alone, with no free carriers, the shifts would be roughly 0.2 eV higher for each positive charge and lower for each negative one, which can be 100% of them, and that isn't added. The few drawn atoms leave the zero of the shifts with a hole unsure by about 0.04 eV, or 8% of a shift of 0.5 eV. In five defects' cells, a cutoff of 600 eV or four k-points moved r²SCAN's shifts by at most 0.01 eV, or 2% of their mean size. Between gases, such shifts were within about 5% of those of PySCF with all electrons, though each metal had only two or three gases. No larger cell was tried, and no second code has repeated a film.", "lab_check": "Against hydroxyls' measured O 1s shifts in eight crystalline hydroxides and oxyhydroxides, r²SCAN's were 14% (0.16 eV) off on average, mostly too small, which passes our bar of 25%. LAK's and HSE06's were 12% off. In amorphous InGaZnO₄, ZnGa₂O₄ and ZnAl₂O₄, seven separations of O 1s from a metal's line, less the same in that metal's own oxide, were 92% (0.23 eV) off in r²SCAN, which misses that bar, though the sources themselves scatter by 0.1 to 0.3 eV. The shifts of metal–metal bonds in GaSe and InSe had the right sign and were 33% too small, but are too few for a test. No shift at a vacancy or a hydride was checked.", "series": "XPS shifts: oxygen vacancies in amorphous In–Ga–Zn oxide (In:Ga:Zn = 2:3:1)", "cell": {"name": "cell 8, site 117", "atoms_with_no_defect": "In24 Ga36 Zn12 O102", "side_Å": 12.92, "film's_density_g/cm³": 5.81}, "charge": "0", "metals_about_the_vacant_site_in_the_perfect_film": "In2Ga2", "atoms_within_4_Å_of_the_defect_or_described_below,_by_their_numbers_in_this_cell,_xyz_in_Å": "the vacant site: 0.00 0.00 0.00; Ga 36: -1.10 1.01 0.68; In 14: 1.49 0.47 0.99; O 116: 0.20 -1.47 -1.97; In 6: -0.47 -2.43 -0.21; O 161: -0.22 1.38 -2.28; Ga 57: 1.25 0.03 -2.46; O 141: 2.40 0.84 -1.23; O 80: -2.19 0.08 1.90; Zn 69: -1.55 -0.23 -2.49; O 138: -2.58 1.39 -0.40; O 171: 0.80 -0.84 2.78; O 72: -2.36 -1.60 -1.11; O 96: -0.68 2.50 1.72; Ga 29: -1.02 -0.89 2.95; O 159: -1.20 -2.48 1.75; O 155: 1.77 2.67 0.68; O 162: 1.49 -2.96 0.74; O 121: 3.27 -0.60 1.16", "atoms": [{"line": "O 1s of atom 116", "is": "the most changed O within 4 Å", "neighbours_(and_how_many_O_each_metal_has)": "Ga at 1.90 Å (5 O), Ga at 1.98 Å (4 O), In at 2.11 Å (5 O), Zn at 2.20 Å (5 O)", "from_the_defect_Å": 2.47, "in_the_perfect_film": "Ga at 1.88 Å (5 O), Ga at 1.89 Å (4 O), In at 2.09 Å (6 O), Zn at 2.27 Å (5 O)", "moved_from_there_Å": 0.29, "initial-state_shift_in_r²SCAN_eV": 0.6, "of_which_the_change_from_the_perfect_film_eV": 0.64, "shift_with_the_hole_eV": {"r²SCAN": 0.41, "LAK": 0.41, "HSE06": 0.43}}, {"line": "Ga 2p of atom 36", "is": "a metal with a share of the trapped electrons", "neighbours": "O at 1.87, 1.87 and 1.88 Å; nearest metal In at 2.66 Å", "from_the_defect_Å": 1.64, "in_the_perfect_film": "O at 1.86, 1.91, 1.92, 1.95 and 1.95 Å; nearest metal In at 3.02 Å", "moved_from_there_Å": 0.44, "s_electrons_gained_in_r²SCAN": 0.14, "initial-state_shift_in_r²SCAN_eV": 0.34, "of_which_the_change_from_the_perfect_film_eV": 0.53, "shift_with_the_hole_eV": {"r²SCAN": -0.22, "LAK": -0.27, "HSE06": -0.24}}, {"line": "In 3d of atom 14", "is": "a metal with a share of the trapped electrons", "neighbours": "O at 2.09, 2.24, 2.32, 2.36 and 2.43 Å; nearest metal Ga at 2.66 Å", "from_the_defect_Å": 1.85, "in_the_perfect_film": "O at 2.12, 2.13, 2.19, 2.21, 2.22, 2.47 and 2.52 Å; nearest metal Ga at 3.02 Å", "moved_from_there_Å": 0.31, "s_electrons_gained_in_r²SCAN": 0.11, "initial-state_shift_in_r²SCAN_eV": 0.44, "of_which_the_change_from_the_perfect_film_eV": 0.54, "shift_with_the_hole_eV": {"r²SCAN": -0.08, "LAK": -0.04, "HSE06": -0.13}}], "other_atoms_within_4_Å": {"columns": "the atom (and its neighbours), its distance from the defect in Å, its initial-state shift in r²SCAN, and the change in that from the perfect film, in eV", "rows": ["In 6 (5 O, was 6 O) 2.48 0.82 0.84", "O 161 (In2GaZn) 2.68 0.19 0.35", "Ga 57 (5 O) 2.76 0.56 0.44", "O 141 (In2Ga2) 2.82 0.07 0.09", "O 80 (Ga3) 2.90 0.39 0.23", "Zn 69 (5 O) 2.94 0.25 0.10", "O 138 (In3Ga) 2.96 0.39 0.11", "O 171 (In2GaZn) 3.01 0.00 0.09", "O 72 (In3Zn) 3.06 0.50 0.00", "O 96 (InGa2, was In2Ga2) 3.11 -0.18 0.40", "Ga 29 (5 O) 3.25 0.20 0.16", "O 159 (InGa2) 3.26 0.23 0.22", "O 155 (In2Ga2) 3.27 0.39 0.28", "O 162 (In2GaZn) 3.40 0.33 0.50", "O 121 (In3) 3.52 -0.16 0.38"]}, "initial-state_shifts_in_r²SCAN_of_the_cell's_101_O": {"mean_change_from_the_perfect_film_of_the_12_within_4_Å_eV": 0.28, "greatest_eV": {"here": 1.03, "at_the_same_sites_in_the_perfect_film": 0.98}, "number_over_+0.8_eV": {"here": 4, "at_the_same_sites_in_the_perfect_film": 3}}, "mean_seconds_for_one_hole_on_16_vCPUs,_with_the_last_two_starting_from_r²SCAN's_orbitals": {"the start in PBEsol": 307, "r²SCAN": 462, "LAK": 527, "HSE06": 2961}, "run_times": ["r²SCAN ground state, with core levels and field gradients, in VASP, 2 runs (173 to 174 atoms): 617 to 685 s each on 16 vCPUs (AMD EPYC, Intel Xeon).", "single points with a core hole in r²SCAN, then LAK, then HSE06, in VASP, 3 runs (173 atoms): 3,707 to 4,982 s each on 16 vCPUs (AMD EPYC, Intel Xeon).", "LAK ground state, with core levels and field gradients, in VASP (173 atoms): 961 s on 16 vCPUs (AMD EPYC).", "HSE06 ground state, with core levels and field gradients, in VASP (173 atoms): 3,000 s on 16 vCPUs (AMD EPYC)."]}